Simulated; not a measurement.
{"what": "the C 1s, N 1s and O 1s XPS lines at a defect", "defect": "C in place of Si (an antisite)", "place": "0.9 Å into the 4H-SiC from interface 2, 4H-SiC(11-20) under nitrided SiO₂", "stack": "nitrided SiO₂ on 4H-SiC(11-20)", "series": ["XPS lines: C on the Si site of 4H-SiC in a stack of nitrided SiO₂ on 4H-SiC(11-20), by its depth at interface 2, 4H-SiC(11-20) under nitrided SiO₂"], "model": "The clean cell has 251 atoms and is 10.7 × 10.1 Å in the plane. It repeats 15 Å of 4H-SiC and 12 Å of amorphous SiO₂, with no vacuum. In the plane the 4H-SiC has r²SCAN's lattice constant (a = 3.078 Å). The film is one small, fully bonded network of about 2.3 g/cm³, which stands in for the glass. Each face has seven Si–O and one C–Si bonds to the film, with six threefold N atoms in place of C. The cell is one of 48 networks that were annealed by switching bonds under a model of springs, with four H atoms on chosen sorts of site. The learned potential PET-MAD relaxed the lowest, and r²SCAN chose among eight for a low energy, a clean gap, a small field in the channel and a usual density. The cell was aged until 47 anneals and pushes with PET-MAD proposed nothing that r²SCAN put 0.01 eV lower. r²SCAN then relaxed its atoms and its period. A real interface has many local structures, and this is only one.", "method": "XPS binding energies by ΔSCF in VASP 6.6.1, with plane waves to 420 eV and PAW potentials, in the screened hybrid HSE06, the meta-GGA r²SCAN and the GGA PBEsol, each self-consistent. A binding energy is the total energy with one core electron taken from one atom, less the ground state's, with the atoms held. The valence electrons relax about the hole. The hole is spherical and has no spin, and the other core electrons are frozen, so there are no multiplets, spin–orbit splittings, satellites or widths. The structures were relaxed beforehand in our DFT code's HSE06. The runs have the one k-point (¼, ¼, ¼). The electron leaves the cell, and the hole's periodic images are removed by this study's own solution of Komsa and Pasquarello's model, with the layers' calculated optical permittivities. That leaves a lone hole at its nearest interface, with the thick layer on each side going on for ever, and with any layer of under 8.5 Å between them as it is. No layer has free carriers. The defect has the lowest form that a search found near its site, from starts that were built by rule or proposed by learned potentials. It's named as it was built, and its bonds show what it became. Only a few of the added and near atoms have a hole. Most near ones were picked for a bond to an added atom or for the largest change of their potential in our DFT code, so they aren't typical. Each charge has the spin that a search for lower electronic states found in our DFT code, and keeps it with the hole. Of the charges that stayed at the defect, those given are up to three that HSE06 has lowest as the Fermi level crosses the gap of 4H-SiC, with the one at its top, and the neutral one of a bare O vacancy. None under −4 was tried, and those over +4 only for some impurities and added protons. The defect's own images are removed by that model too, with static permittivities, and its cell is lined up with the clean stack at the far atoms. The PAW files are C, H, N, O and Si_GW. VASP's warning from BRMIX comes once, as a charged cell's run starts from neutral atoms' densities, and is harmless there. Where mixing didn't settle, a run went on by direct minimisation, and any error from FEXCP is that first try's.", "known_errors": "Against measurements, this study's HSE06 values (r²SCAN's at metals) were off on average by 0.32 eV (28.4%) in 55 shifts of atoms at interfaces or defects (with the right sign in 50 of the 51 of 0.3 eV or more), 0.33 eV (12.1%) in 16 shifts between layers (with the right sign in 16 of the 16 of 0.3 eV or more) and 0.42 eV (42% of a typical shift of 1 eV) in 38 lines counted from another element's or from a metal's Fermi level. Our marks are 25% with nine right signs in ten for each of the first two groups, and 0.5 eV for the third. By those, the first misses. Without GeO₂'s values, whose miss led us to change Ge's PAW file, the first group was 0.29 eV (26.6%) off, and the first misses. 49 more measured values have no calculated one. A measured peak's assignment to a bonding is itself often inferred, and some were measured on another shell, as Ga's and Ge's 3d. Of the shifts in the first two groups, O's 12 were 0.50 eV (32.1%) off. As a test of the frozen core, HSE06's shifts between gas molecules were set against all-electron ΔSCF in PySCF: C 1s was, on average over 6 shifts, 0.09 eV (2%) off, mostly too large; N 1s was, on average over 5 shifts, 0.07 eV (2%) off; O 1s was, on average over 15 shifts, 0.02 eV (1%) off. In r²SCAN, a cell of twice the area moved six shifts in three clean stacks by up to 0.04 eV (4% of a shift of 1 eV), and a 4 × 4 mesh of k-points by up to 0.01. A shift between two layers includes this model's interface dipole. Its error can only be judged from the band offsets, which have the functional's own error too. Over this study's defects the size checks average 0.02, 0.03 and 0.07 eV at charges 0, ±1 and ±2 (about 9, 3 and 6% of the initial-state changes), though far-reaching forms have none. At ±3 and ±4, where few have one, the correction for the defect's images averages 0.4 eV (25%). No higher charge has one, so those are the least sure. ", "conventions": "A shift is positive where the binding energy is higher, and counts from a layer's mean line in the clean stack: C 1s from that of the 4H-SiC and O 1s from that of the amorphous SiO₂. A mean line is that of the layer's regular inner atoms, with their mean initial state and the mean screening of up to three of them. A shift's initial-state part is that of the core's Kohn–Sham level in the ground state, and its final-state part is the rest, which comes from how the hole is screened. Each binding energy is calculated as a difference from the same line in a gas, and put on an absolute scale by the measured C 1s at 290.91 eV in CH₄ (as given in Huang, J. Chem. Theory Comput., 20, 7990, 2024), N 1s at 405.56 eV in NH₃ (as given in Huang, J. Chem. Theory Comput., 20, 7990, 2024) and O 1s at 539.9 eV in H₂O (as given in Huang, J. Chem. Theory Comput., 20, 7990, 2024). A shift uses no measured value. The valence edge of 4H-SiC is its bulk's, at the layer's middle in the clean stack, in each functional's own bands, and a crystal's includes spin–orbit coupling. Its distance from this cell's last filled level is our DFT code's, with r²SCAN's for PBEsol. A measurement from the Fermi level is higher by that level's height over the edge. An IAO charge is an atom's charge in our DFT code's intrinsic atomic orbitals, in HSE06, without the hole. Atoms keep their numbers in the clean stack. A depth counts from the plane that divides two layers, which an interface's own atoms can lie on either side of. Both interfaces are 4H-SiC(11-20) under nitrided SiO₂. Added atoms follow the last. A change is an atom's binding energy with the defect, less its own in the clean stack. Places in Å count from the defect's centre, with z across the layers. A size check is what a cell of twice the area, relaxed again, would add to a line's initial-state part, going by the potential at that atom in our DFT code's HSE06. The values don't include it.", "mean_lines_of_the_clean_stack": [{"line": "C 1s", "layer": "4H-SiC", "inner_atoms": 48, "of_which_a_hole_counts_in_the_mean": 1, "shift_eV": "the zero", "C 1s binding energy from the valence edge of 4H-SiC, eV": {"HSE06": 281.51, "r²SCAN": 281.8, "PBEsol": 282.26}, "standard_deviation_of_their_initial_state_shifts_in_PBEsol_eV": 0.06, "slope_of_the_layer's_initial_state_shifts_along_z_in_PBEsol_eV_per_nm": 0.0, "part of the line that is screening by the other layers, in the continuum model, eV": 0.04}, {"line": "O 1s", "layer": "amorphous SiO₂", "inner_atoms": 29, "of_which_a_hole_counts_in_the_mean": 3, "shift_eV": "the zero", "O 1s binding energy from the valence edge of 4H-SiC, eV": {"HSE06": 531.08, "r²SCAN": 531.55, "PBEsol": 531.76}, "standard_deviation_of_their_initial_state_shifts_in_PBEsol_eV": 0.12, "slope_of_the_layer's_initial_state_shifts_along_z_in_PBEsol_eV_per_nm": 0.04, "part of the line that is screening by the other layers, in the continuum model, eV": -0.16}], "the_same_atoms_in_the_clean_stack": [{"atom": "C18", "place": "2.2 Å into the 4H-SiC from interface 2", "bonds_angstrom": {"Si5": 1.856, "Si25": 1.869, "Si17": 1.881, "Si37": 1.897}, "iao_charge": -1.12, "C 1s shift, eV": {"HSE06": 0.01, "r²SCAN": 0.01, "PBEsol": 0.0}, "parts_of_PBEsol's_shift_eV": {"initial_state": -0.16, "final_state": 0.16}}, {"atom": "N6", "place": "0.9 Å into the 4H-SiC from interface 2", "bonds_angstrom": {"Si19": 1.761, "Si5": 1.765, "Si7": 1.767}, "bond_angles_degrees": [113, 115, 117], "iao_charge": -1.08, "N 1s binding energy from the valence edge of 4H-SiC, eV": {"HSE06": 396.08, "r²SCAN": 396.46, "PBEsol": 396.79}}, {"atom": "O206", "place": "0.6 Å into the amorphous SiO₂ from interface 2", "bonds_angstrom": {"Si191": 1.618, "Si5": 1.629}, "bond_angles_degrees": [130], "iao_charge": -0.9, "O 1s shift, eV": {"HSE06": -0.55, "r²SCAN": -0.55, "PBEsol": -0.55}, "parts_of_PBEsol's_shift_eV": {"initial_state": -0.01, "final_state": -0.54}}], "with_the_defect": [{"charge": "0", "net_spin_moment_mu_B": 0, "Fermi levels at which our DFT code's HSE06 has it lowest of the charges that stayed at the defect, in eV over the valence edge of 4H-SiC where that layer comes nearest, in a gap of 3.13 eV": [0.0, 3.13], "place": "0.9 Å into the 4H-SiC from interface 2", "new_bonds_angstrom": {"N6–C252": 1.55, "N12–C252": 1.53, "C18–C252": 1.58, "O206–C252": 1.41}, "atoms_with_a_hole": [{"atom": "C252", "which": "added", "place": "0.9 Å into the 4H-SiC from interface 2", "bonds_angstrom": {"O206": 1.412, "N12": 1.526, "N6": 1.55, "C18": 1.581}, "iao_charge": 0.46, "C 1s shift, eV": {"HSE06": 6.1, "r²SCAN": 6.06, "PBEsol": 5.75}, "parts_of_PBEsol's_shift_eV": {"initial_state": 5.12, "final_state": 0.63}, "size_check_eV": 0.0}, {"atom": "C18", "which": "bonded to the added C", "place": "2.1 Å into the 4H-SiC from interface 2", "bonds_angstrom": {"C252": 1.581, "Si25": 1.907, "Si37": 1.918, "Si17": 1.927}, "iao_charge": -0.8, "C 1s shift, eV": {"HSE06": 0.62, "r²SCAN": 0.61, "PBEsol": 0.58}, "parts_of_PBEsol's_shift_eV": {"initial_state": 0.46, "final_state": 0.12}, "change_eV": {"HSE06": 0.61, "r²SCAN": 0.6, "PBEsol": 0.57}, "parts_of_PBEsol's_change_eV": {"initial_state": 0.63, "final_state": -0.06}, "size_check_eV": -0.02}, {"atom": "N6", "which": "bonded to the added C", "place": "0.9 Å into the 4H-SiC from interface 2", "bonds_angstrom": {"C252": 1.55, "Si19": 1.779, "Si7": 1.799}, "bond_angles_degrees": [111, 116, 119], "iao_charge": -0.83, "N 1s binding energy from the valence edge of 4H-SiC, eV": {"HSE06": 396.44, "r²SCAN": 396.79, "PBEsol": 397.13}, "change_eV": {"HSE06": 0.35, "r²SCAN": 0.33, "PBEsol": 0.34}, "parts_of_PBEsol's_change_eV": {"initial_state": 0.43, "final_state": -0.09}, "size_check_eV": 0.0}, {"atom": "O206", "which": "bonded to the added C", "place": "0.3 Å into the amorphous SiO₂ from interface 2", "bonds_angstrom": {"C252": 1.412, "Si191": 1.64}, "bond_angles_degrees": [133], "iao_charge": -0.66, "O 1s shift, eV": {"HSE06": -0.36, "r²SCAN": -0.39, "PBEsol": -0.34}, "parts_of_PBEsol's_shift_eV": {"initial_state": 0.4, "final_state": -0.74}, "change_eV": {"HSE06": 0.19, "r²SCAN": 0.16, "PBEsol": 0.21}, "parts_of_PBEsol's_change_eV": {"initial_state": 0.41, "final_state": -0.2}, "size_check_eV": -0.02}], "near_atoms_angstrom": {"C252": [0.0, 0.0, 0.0], "O206": [0.59, -0.47, -1.19], "N12": [-1.4, -0.6, 0.05], "N6": [0.01, 1.55, 0.0], "C18": [0.82, -0.61, 1.21], "Si191": [1.48, 0.24, -2.37], "Si37": [-0.03, -0.03, 2.82], "Si7": [1.6, 2.34, -0.29], "Si11": [-1.61, -2.35, -0.26], "Si19": [-0.91, 2.42, 1.25], "Si31": [-2.6, -0.01, 1.25], "Si25": [2.65, -0.07, 1.25], "Si17": [0.82, -2.54, 1.24], "O250": [2.14, 1.57, -1.66], "N2": [-0.09, -3.2, -0.1], "C38": [-0.05, 1.86, 2.83], "C26": [2.63, 1.82, 1.21]}, "PBEsol's initial-state changes of the near atoms' lines, with no hole, eV": {"O206 1s": 0.41, "N12 1s": 0.42, "N6 1s": 0.43, "C18 1s": 0.63, "Si191 2p": 0.16, "Si37 2p": -0.07, "Si7 2p": 0.03, "Si11 2p": 0.09, "Si19 2p": 0.03, "Si31 2p": 0.03, "Si25 2p": 0.04, "Si17 2p": 0.05, "O250 1s": -0.02, "N2 1s": -0.02, "C38 1s": -0.05, "C26 1s": -0.04}}], "agreement_of_the_functionals_on_the_changes": {"margin": 0.1, "all methods": {"on_each_atom's_sign": {"agree": 3, "disagree": 0}, "on_each_pair's_order": {"agree": 3, "disagree": 0}}, "r²SCAN against HSE06": {"on_each_atom's_sign": {"agree": 3, "disagree": 0}, "on_each_pair's_order": {"agree": 3, "disagree": 0}, "mean_difference": -0.02, "mean_absolute_difference_as_percent_of_the_mean_size": 5.2, "mean_absolute_difference_in_changes_between_atoms_as_percent_of_their_mean_size": 4.8}, "PBEsol against HSE06": {"on_each_atom's_sign": {"agree": 3, "disagree": 0}, "on_each_pair's_order": {"agree": 3, "disagree": 0}, "mean_difference": -0.01, "mean_absolute_difference_as_percent_of_the_mean_size": 6.1, "mean_absolute_difference_in_changes_between_atoms_as_percent_of_their_mean_size": 14.3}}, "median minutes for one hole on 32 CPUs, with each functional starting from the last one's orbitals": {"PBEsol": 2.2, "r²SCAN": 2.9, "HSE06": 12.8}, "run_times": ["single points of the ground state in VASP, in PBEsol, then r²SCAN, then HSE06, 2 runs (251 atoms): 1,076 to 1,236 s each on 32 vCPUs (AMD EPYC).", "single points with a core hole in VASP, in PBEsol, then r²SCAN, then HSE06, 11 runs (251 atoms): 831 to 1,960 s each on 32 vCPUs (AMD EPYC, Intel Xeon)."]}